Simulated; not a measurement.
{"formula": "RbTl2InCl4", "space_group": "P2/m", "property": "band gap", "method": {"name": "HSE06, without phonons or spin–orbit coupling, but for the values that name the coupling", "program": "dft", "known_error": "In our tests on 150 semiconductors to which it gave 1 to 4 eV, HSE06 missed the measured gap by 0.3 eV on average, and was up to about 1 eV too narrow in ionic ones."}, "notes": ["The change that spin–orbit coupling makes to the gap is from HSE06 made self-consistent with it.", "In our tests on five halides of Tl or Pb, HSE06's gap with the coupling was 0.4 to 1.0 eV narrower than the measured one.", "Coordinates of k are in the reciprocal axes of the conventional cell."], "structure": {"cell": {"a": 7.829, "b": 4.527, "c": 7.831, "beta": 109.47}, "sites": [["Rb", "1a", 0, 0, 0], ["Tl", "1e", 0.5, 0.5, 0], ["Tl", "1g", 0.5, 0, 0.5], ["In", "1f", 0, 0.5, 0.5], ["Cl", "2m", 0.2495, 0, 0.7478], ["Cl", "2n", 0.2515, 0.5, 0.2532]], "relaxed_in": "r²SCAN+rVV10", "starting_structure": "a calculated one from the Alexandria database"}, "values": {"band_gap_eV": 2.78, "gap_type": "direct", "valence_top_at": "zone-boundary point k = (0.5, 0.5, −0.5)", "conduction_bottom_at": "zone-boundary point k = (0.5, 0.5, −0.5)", "least_direct_gap_eV": 2.78, "band_gap_with_spin_orbit_eV": 2.63, "least_direct_gap_with_spin_orbit_eV": 2.63}, "ground_state": {"method": "r²SCAN+rVV10", "program": "dft", "energy_above_hull_meV_per_atom": 71, "band_gap_eV": 2.27, "band_gap_with_spin_orbit_eV": 2.12, "magnetic_order": "none"}, "notes_on_the_results": {"notes": ["The conduction bands are as low at Γ, to within 0.01 eV."]}, "run_times": {"this_property": ["HSE06 single point with band energies, 2 runs (8 atoms): 15 s (18 k-points, bands at 1 k-point) and 41 s (45 k-points, bands at 4 k-points) on 16 vCPUs (Intel Xeon).", "HSE06+SOC single point with band energies (8 atoms, 18 k-points, bands at 1 k-point): 73 s on 16 vCPUs (Intel Xeon).", "Together these used 34 vCPU-minutes."]}}